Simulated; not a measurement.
{"what": "the O 1s and Zr 3d XPS lines at a defect", "defect": "interstitial H", "place": "3.3 Å into the amorphous ZrO₂ from interface 1, amorphous ZrO₂ under amorphous Al₂O₃", "stack": "amorphous ZrO₂ on amorphous Al₂O₃", "series": ["XPS lines: interstitial H in a stack of amorphous ZrO₂ on amorphous Al₂O₃, by its depth at interface 1, amorphous ZrO₂ under amorphous Al₂O₃"], "model": "The clean cell has 250 atoms and is 11.0 × 11.0 Å in the plane. It repeats 12 Å of amorphous ZrO₂ and 11 Å of amorphous Al₂O₃, with no vacuum. The periodic stack has 12 Å of amorphous ZrO₂ and 11 Å of amorphous Al₂O₃, with two abrupt interfaces and no hydrogen. Both glasses were melted and quenched together, with walls to keep their cations from mixing, on the learned potential NEP89, and then annealed on the learned potential PET-MAD, while a restraint kept the layers from polarising along the normal. This one was chosen from 8 that r²SCAN relaxed, by their energies, gaps, built-in fields and odd coordinations. It was made with Hf, of which Zr then replaced all. r²SCAN aged it by keeping whichever of 294 local disturbances lowered it, and relaxed its atoms and its period at a fixed area. The glass rearranged a little on that replacement, with atoms moving by up to 1.3 Å. It is one model of many possible local structures.", "method": "XPS binding energies by ΔSCF in VASP 6.6.1, with plane waves to 420 eV and PAW potentials, in the screened hybrid HSE06, the meta-GGA r²SCAN and the GGA PBEsol, each self-consistent. A binding energy is the total energy with one core electron taken from one atom, less the ground state's, with the atoms held. The valence electrons relax about the hole. The hole is spherical and has no spin, and the other core electrons are frozen, so there are no multiplets, spin–orbit splittings, satellites or widths. The structures were relaxed beforehand in our DFT code's HSE06. The runs have the one k-point (¼, ¼, ¼). The electron leaves the cell, and the hole's periodic images are removed by this study's own solution of Komsa and Pasquarello's model, with the layers' calculated optical permittivities. That leaves a lone hole at its nearest interface, with the thick layer on each side going on for ever, and with any layer of under 8.5 Å between them as it is. No layer has free carriers. The defect has the lowest form that a search found near its site, from starts that were built by rule or proposed by learned potentials. It's named as it was built, and its bonds show what it became. Only a few of the added and near atoms have a hole. Most near ones were picked for a bond to an added atom or for the largest change of their potential in our DFT code, so they aren't typical. Each charge has the spin that a search for lower electronic states found in our DFT code, and keeps it with the hole. Of the charges that stayed at the defect, those given are up to three that HSE06 has lowest as the Fermi level crosses the gap of amorphous ZrO₂, with the one at its top, and the neutral one of a bare O vacancy. None under −4 was tried, and those over +4 only for some impurities and added protons. The defect's own images are removed by that model too, with static permittivities, and its cell is lined up with the clean stack at the far atoms. The PAW files are Al_GW, H, O and Zr_sv. VASP's warning from BRMIX comes once, as a charged cell's run starts from neutral atoms' densities, and is harmless there. Where mixing didn't settle, a run went on by direct minimisation, and any error from FEXCP is that first try's.", "known_errors": "Against measurements, this study's HSE06 values (r²SCAN's at metals) were off on average by 0.32 eV (28.4%) in 55 shifts of atoms at interfaces or defects (with the right sign in 50 of the 51 of 0.3 eV or more), 0.33 eV (12.1%) in 16 shifts between layers (with the right sign in 16 of the 16 of 0.3 eV or more) and 0.42 eV (42% of a typical shift of 1 eV) in 38 lines counted from another element's or from a metal's Fermi level. Our marks are 25% with nine right signs in ten for each of the first two groups, and 0.5 eV for the third. By those, the first misses. Without GeO₂'s values, whose miss led us to change Ge's PAW file, the first group was 0.29 eV (26.6%) off, and the first misses. 49 more measured values have no calculated one. A measured peak's assignment to a bonding is itself often inferred, and some were measured on another shell, as Ga's and Ge's 3d. Of the shifts in the first two groups, O's 12 were 0.50 eV (32.1%) off. As a test of the frozen core, HSE06's shifts between gas molecules were set against all-electron ΔSCF in PySCF: O 1s was, on average over 15 shifts, 0.02 eV (1%) off; Zr 3d was, in one shift, 0.09 eV (4%) too large. In r²SCAN, a cell of twice the area moved six shifts in three clean stacks by up to 0.04 eV (4% of a shift of 1 eV), and a 4 × 4 mesh of k-points by up to 0.01. A shift between two layers includes this model's interface dipole. Its error can only be judged from the band offsets, which have the functional's own error too. Over this study's defects the size checks average 0.02, 0.03 and 0.07 eV at charges 0, ±1 and ±2 (about 9, 3 and 6% of the initial-state changes), though far-reaching forms have none. At ±3 and ±4, where few have one, the correction for the defect's images averages 0.4 eV (25%). No higher charge has one, so those are the least sure. ", "notes": ["With the defect in charge −1, 5 bonds beyond the defect's own atoms have formed or broken, so the changes include a rearrangement of the stack."], "conventions": "A shift is positive where the binding energy is higher, and counts from a layer's mean line in the clean stack: O 1s and Zr 3d from that of the amorphous ZrO₂. A mean line is that of the layer's regular inner atoms, with their mean initial state and the mean screening of up to three of them. A shift's initial-state part is that of the core's Kohn–Sham level in the ground state, and its final-state part is the rest, which comes from how the hole is screened. Each binding energy is calculated as a difference from the same line in a gas, and put on an absolute scale by the measured O 1s at 539.9 eV in H₂O (as given in Huang, J. Chem. Theory Comput., 20, 7990, 2024). A shift uses no measured value. The valence edge of amorphous ZrO₂ is its bulk's, at the layer's middle in the clean stack, in each functional's own bands, and a crystal's includes spin–orbit coupling. Its distance from this cell's last filled level is our DFT code's, with r²SCAN's for PBEsol. A measurement from the Fermi level is higher by that level's height over the edge. An IAO charge is an atom's charge in our DFT code's intrinsic atomic orbitals, in HSE06, without the hole. Atoms keep their numbers in the clean stack. A depth counts from the plane that divides two layers, which an interface's own atoms can lie on either side of. Interface 1 is amorphous ZrO₂ under amorphous Al₂O₃. Interface 2 is amorphous ZrO₂ over amorphous Al₂O₃. Added atoms follow the last. A change is an atom's binding energy with the defect, less its own in the clean stack. Places in Å count from the defect's centre, with z across the layers. A size check is what a cell of twice the area, relaxed again, would add to a line's initial-state part, going by the potential at that atom in our DFT code's HSE06. The values don't include it.", "mean_lines_of_the_clean_stack": [{"line": "Zr 3d", "layer": "amorphous ZrO₂", "inner_atoms": 21, "of_which_a_hole_counts_in_the_mean": 3, "shift_eV": "the zero", "Zr 3d binding energy from the valence edge of amorphous ZrO₂, less that of gaseous ZrF₄ from the vacuum, eV": {"HSE06": -11.94, "r²SCAN": -11.14, "PBEsol": -10.84}, "standard_deviation_of_their_initial_state_shifts_in_PBEsol_eV": 0.17, "slope_of_the_layer's_initial_state_shifts_along_z_in_PBEsol_eV_per_nm": -0.05, "part of the line that is screening by the other layers, in the continuum model, eV": 0.04}, {"line": "O 1s", "layer": "amorphous ZrO₂", "inner_atoms": 39, "of_which_a_hole_counts_in_the_mean": 3, "shift_eV": "the zero", "O 1s binding energy from the valence edge of amorphous ZrO₂, eV": {"HSE06": 527.23, "r²SCAN": 527.95, "PBEsol": 528.38}, "standard_deviation_of_their_initial_state_shifts_in_PBEsol_eV": 0.19, "slope_of_the_layer's_initial_state_shifts_along_z_in_PBEsol_eV_per_nm": -0.05, "part of the line that is screening by the other layers, in the continuum model, eV": 0.04}, {"line": "O 1s", "layer": "amorphous Al₂O₃", "inner_atoms": 39, "of_which_a_hole_counts_in_the_mean": 3, "shift_eV": {"HSE06": 0.86, "r²SCAN": 0.94, "PBEsol": 0.85}, "O 1s binding energy from the valence edge of amorphous ZrO₂, eV": {"HSE06": 528.09, "r²SCAN": 528.88, "PBEsol": 529.23}, "standard_deviation_of_their_initial_state_shifts_in_PBEsol_eV": 0.44, "slope_of_the_layer's_initial_state_shifts_along_z_in_PBEsol_eV_per_nm": -0.32, "part of the line that is screening by the other layers, in the continuum model, eV": -0.08}], "the_same_atoms_in_the_clean_stack": [{"atom": "O50", "place": "1.8 Å into the amorphous ZrO₂ from interface 1", "bonds_angstrom": {"Zr15": 2.083, "Zr17": 2.132, "Zr2": 2.317, "Zr40": 2.73}, "iao_charge": -0.82, "O 1s shift, eV": {"HSE06": -0.54, "r²SCAN": -0.55, "PBEsol": -0.52}, "parts_of_PBEsol's_shift_eV": {"initial_state": -0.45, "final_state": -0.07}}, {"atom": "Zr31", "place": "4.9 Å into the amorphous ZrO₂ from interface 1", "bonds_angstrom": {"O58": 2.029, "O179": 2.034, "O51": 2.075, "O215": 2.109, "O216": 2.133, "O89": 2.258}, "iao_charge": 1.59, "Zr 3d shift, eV": {"HSE06": -0.01, "r²SCAN": -0.01, "PBEsol": 0.0}, "parts_of_PBEsol's_shift_eV": {"initial_state": -0.04, "final_state": 0.04}}, {"atom": "O226", "place": "2.7 Å into the amorphous ZrO₂ from interface 1", "bonds_angstrom": {"Zr2": 2.088, "Zr8": 2.133, "Zr40": 2.307, "Zr15": 2.32}, "iao_charge": -0.79, "O 1s shift, eV": {"HSE06": 0.58, "r²SCAN": 0.54, "PBEsol": 0.53}, "parts_of_PBEsol's_shift_eV": {"initial_state": 0.45, "final_state": 0.08}}], "with_the_defect": [{"charge": "+1", "net_spin_moment_mu_B": 0, "Fermi levels at which our DFT code's HSE06 has it lowest of the charges that stayed at the defect, in eV over the valence edge of amorphous ZrO₂ where that layer comes nearest, in a gap of 5.06 eV": [0.0, 3.87], "place": "2.4 Å into the amorphous ZrO₂ from interface 1", "new_bonds_angstrom": {"O50–H251": 0.97}, "broken_bonds_angstrom": {"Zr2–O50": 2.86}, "atoms_with_a_hole": [{"atom": "O50", "which": "bonded to the added H", "place": "2.0 Å into the amorphous ZrO₂ from interface 1", "bonds_angstrom": {"H251": 0.968, "Zr15": 2.166, "Zr17": 2.306, "Zr40": 2.662}, "iao_charge": -0.8, "O 1s shift, eV": {"HSE06": 1.48, "r²SCAN": 1.45, "PBEsol": 1.29}, "parts_of_PBEsol's_shift_eV": {"initial_state": 0.63, "final_state": 0.66}, "change_eV": {"HSE06": 2.02, "r²SCAN": 2.0, "PBEsol": 1.81}, "parts_of_PBEsol's_change_eV": {"initial_state": 1.08, "final_state": 0.73}, "size_check_eV": 0.0}, {"atom": "Zr31", "which": "4.2 Å from the defect's centre", "place": "4.9 Å into the amorphous ZrO₂ from interface 1", "bonds_angstrom": {"O58": 2.018, "O179": 2.031, "O51": 2.076, "O215": 2.116, "O216": 2.14, "O89": 2.27}, "iao_charge": 1.59, "Zr 3d shift, eV": {"HSE06": 0.13, "r²SCAN": 0.13, "PBEsol": 0.12}, "parts_of_PBEsol's_shift_eV": {"initial_state": 0.08, "final_state": 0.04}, "change_eV": {"HSE06": 0.14, "r²SCAN": 0.13, "PBEsol": 0.12}, "parts_of_PBEsol's_change_eV": {"initial_state": 0.12, "final_state": 0.0}, "size_check_eV": 0.01}, {"atom": "O226", "which": "3.3 Å from the defect's centre", "place": "2.6 Å into the amorphous ZrO₂ from interface 1", "bonds_angstrom": {"Zr2": 2.058, "Zr8": 2.18, "Zr15": 2.272, "Zr40": 2.381}, "iao_charge": -0.8, "O 1s shift, eV": {"HSE06": 0.95, "r²SCAN": 0.89, "PBEsol": 0.85}, "parts_of_PBEsol's_shift_eV": {"initial_state": 0.74, "final_state": 0.11}, "change_eV": {"HSE06": 0.37, "r²SCAN": 0.35, "PBEsol": 0.31}, "parts_of_PBEsol's_change_eV": {"initial_state": 0.29, "final_state": 0.02}, "size_check_eV": 0.03}], "near_atoms_angstrom": {"H251": [0.0, 0.0, 0.0], "O50": [0.87, -0.13, 0.4], "O85": [-1.13, 1.22, 0.36], "O47": [-0.06, 0.6, -2.22], "O179": [0.48, -2.1, -1.18], "Zr17": [0.38, 1.51, 1.93], "O66": [-1.57, -1.41, 1.39], "Zr15": [1.09, -2.26, 0.75], "Zr23": [-0.43, 2.41, -1.24], "Zr29": [-2.76, -0.04, 0.22], "Zr40": [1.74, -0.59, -2.08], "O93": [1.03, 2.91, 0.14], "O226": [2.97, -1.4, -0.2], "O201": [-0.03, 0.01, 3.29], "O210": [2.48, 1.44, 1.66], "O104": [2.63, 1.23, -1.73], "O237": [-2.76, -0.19, -2.02], "Zr31": [-0.41, -3.37, -2.49]}, "PBEsol's initial-state changes of the near atoms' lines, with no hole, eV": {"O50 1s": 1.08, "O85 1s": 0.33, "O47 1s": 0.2, "O179 1s": 0.17, "Zr17 3d": 0.43, "O66 1s": 0.16, "Zr15 3d": 0.22, "Zr23 3d": 0.22, "Zr29 3d": 0.14, "Zr40 3d": 0.15, "O93 1s": 0.21, "O226 1s": 0.29, "O201 1s": 0.32, "O210 1s": 0.24, "O104 1s": 0.14, "O237 1s": 0.11}}, {"charge": "−1", "net_spin_moment_mu_B": 0, "Fermi levels at which our DFT code's HSE06 has it lowest of the charges that stayed at the defect, in eV over the valence edge of amorphous ZrO₂ where that layer comes nearest, in a gap of 5.06 eV": [3.88, 5.06], "place": "4.0 Å into the amorphous ZrO₂ from interface 1", "new_bonds_angstrom": {"Zr9–O237": 2.48, "Zr31–H251": 2.15, "Zr36–H251": 2.17, "Zr40–O111": 2.44}, "broken_bonds_angstrom": {"Zr36–O184": 2.96, "Zr40–O50": 3.14, "Zr40–O226": 3.0}, "atoms_with_a_hole": [{"atom": "O50", "which": "3.6 Å from the defect's centre", "place": "1.7 Å into the amorphous ZrO₂ from interface 1", "bonds_angstrom": {"Zr15": 2.031, "Zr17": 2.088, "Zr2": 2.348}, "bond_angles_degrees": [88, 100, 138], "iao_charge": -0.8, "O 1s shift, eV": {"HSE06": -0.7, "r²SCAN": -0.68, "PBEsol": -0.65}, "parts_of_PBEsol's_shift_eV": {"initial_state": -0.62, "final_state": -0.03}, "change_eV": {"HSE06": -0.16, "r²SCAN": -0.13, "PBEsol": -0.13}, "parts_of_PBEsol's_change_eV": {"initial_state": -0.17, "final_state": 0.04}, "size_check_eV": -0.03}, {"atom": "Zr31", "which": "bonded to the added H", "place": "4.8 Å into the amorphous ZrO₂ from interface 1", "bonds_angstrom": {"O179": 2.079, "O58": 2.08, "O216": 2.12, "H251": 2.147, "O51": 2.165, "O215": 2.177, "O89": 2.223}, "iao_charge": 1.53, "Zr 3d shift, eV": {"HSE06": -0.24, "r²SCAN": -0.21, "PBEsol": -0.21}, "parts_of_PBEsol's_shift_eV": {"initial_state": -0.11, "final_state": -0.1}, "change_eV": {"HSE06": -0.24, "r²SCAN": -0.21, "PBEsol": -0.21}, "parts_of_PBEsol's_change_eV": {"initial_state": -0.06, "final_state": -0.15}, "size_check_eV": -0.05}, {"atom": "O226", "which": "4.8 Å from the defect's centre", "place": "2.4 Å into the amorphous ZrO₂ from interface 1", "bonds_angstrom": {"Zr2": 2.005, "Zr8": 2.074, "Zr15": 2.209}, "bond_angles_degrees": [92, 102, 138], "iao_charge": -0.76, "O 1s shift, eV": {"HSE06": 0.06, "r²SCAN": 0.06, "PBEsol": 0.07}, "parts_of_PBEsol's_shift_eV": {"initial_state": -0.03, "final_state": 0.1}, "change_eV": {"HSE06": -0.52, "r²SCAN": -0.48, "PBEsol": -0.46}, "parts_of_PBEsol's_change_eV": {"initial_state": -0.48, "final_state": 0.02}, "size_check_eV": -0.05}], "near_atoms_angstrom": {"H251": [0.0, 0.0, 0.0], "Zr31": [0.88, -1.78, -0.82], "Zr36": [-0.16, 1.05, -1.9], "O51": [-0.77, -0.98, -1.98], "O237": [-1.77, 1.42, -0.61], "O179": [2.26, -0.64, 0.25], "O47": [1.23, 2.08, -0.73], "O216": [-0.84, -2.36, 0.25], "Zr29": [-1.37, 1.35, 1.73], "Zr14": [-2.37, -0.9, -0.65], "O89": [1.62, -0.09, -2.08], "O118": [-2.27, -0.5, 1.38], "O66": [-0.29, 0.03, 2.99], "O85": [0.24, 2.61, 1.88], "Zr40": [3.02, 0.97, -0.83], "Zr13": [-1.2, -1.96, 2.47], "Zr15": [2.51, -0.69, 2.27], "O50": [2.51, 1.34, 2.25], "O226": [4.5, -0.04, 1.58]}, "PBEsol's initial-state changes of the near atoms' lines, with no hole, eV": {"Zr31 3d": -0.06, "Zr36 3d": -0.33, "O51 1s": -0.27, "O237 1s": 0.12, "O179 1s": -0.26, "O47 1s": -0.13, "O216 1s": -0.07, "Zr29 3d": -0.06, "Zr14 3d": -0.04, "O89 1s": -0.13, "O118 1s": -0.1, "O66 1s": -0.29, "O85 1s": -0.16, "Zr40 3d": -0.23, "Zr13 3d": -0.05, "Zr15 3d": -0.22}}], "agreement_of_the_functionals_on_the_changes": {"margin": 0.1, "all methods": {"on_each_atom's_sign": {"agree": 6, "disagree": 0}, "on_each_pair's_order": {"agree": 14, "disagree": 0, "too_close_to_tell": 1}}, "r²SCAN against HSE06": {"on_each_atom's_sign": {"agree": 6, "disagree": 0}, "on_each_pair's_order": {"agree": 14, "disagree": 0, "too_close_to_tell": 1}, "mean_difference": 0.00833, "mean_absolute_difference_as_percent_of_the_mean_size": 4.3, "mean_absolute_difference_in_changes_between_atoms_as_percent_of_their_mean_size": 3.3}, "PBEsol against HSE06": {"on_each_atom's_sign": {"agree": 6, "disagree": 0}, "on_each_pair's_order": {"agree": 14, "disagree": 0, "too_close_to_tell": 1}, "mean_difference": -0.0283, "mean_absolute_difference_as_percent_of_the_mean_size": 11.9, "mean_absolute_difference_in_changes_between_atoms_as_percent_of_their_mean_size": 11.3}}, "median minutes for one hole on 32 CPUs, with each functional starting from the last one's orbitals": {"PBEsol": 2.9, "r²SCAN": 3.6, "HSE06": 25.9}, "run_times": ["single points of the ground state in VASP, in PBEsol, then r²SCAN, then HSE06, 3 runs (250 to 251 atoms): 2,434 to 3,025 s each on 32 vCPUs (AMD EPYC).", "single points with a core hole in VASP, in PBEsol, then r²SCAN, then HSE06, 18 runs (250 to 251 atoms): 1,366 to 2,523 s each on 32 vCPUs (AMD EPYC, Intel Xeon)."]}